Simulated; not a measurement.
{"formula": "NH4At2", "space_group": "P4_2/nmc", "property": "band gap", "method": {"name": "HSE06, without phonons or spin–orbit coupling", "program": "dft", "known_error": "In our tests HSE06 closed several narrow gaps, of up to 0.3 eV, and an optical one of 0.75 eV. A zero can also be false where the real crystal has a lower symmetry."}, "notes": ["The calculation keeps the crystal's symmetry, so it could miss a gap that needs orbitals or charges to order, or atoms to pair.", "The remaining notes are on the crystal's structure and ground state.", "Nearly all the compounds of At from which the hull is built are copies of like elements' compounds, so a missing competing phase is likelier than usual.", "Spin–orbit coupling, left out unless a result names it, is strong in At. In our r²SCAN tests it raised four astatides' formation energies by 0.2 eV per At atom, lowered KAtF₄'s by as much, and narrowed the astatides' gaps by up to 0.9 eV.", "Without a U, r²SCAN+rVV10 can turn an insulating salt or complex with moments into a metal."], "caution": "Some of these results are doubtful; see the notes after them.", "values": {"band_gap_eV": 0.0}, "structure": {"origin_choice": 2, "cell": {"a": 6.674, "c": 6.774}, "sites": [["N", "2a", 0.75, 0.25, 0.75], ["H", "8g", 0.25, 0.6235, 0.1629], ["At", "4d", 0.25, 0.25, 0.0002]], "relaxed_in": "r²SCAN+rVV10", "starting_structure": "a guess, made by putting other elements into another crystal's structure, with its cell estimated from like compounds, by learned potentials and a fit to DFT's volumes"}, "ground_state": {"method": "r²SCAN+rVV10", "program": "dft", "energy_above_hull_meV_per_atom": 29, "band_gap_eV": 0.0, "band_gap_with_spin_orbit_eV": 0.0, "magnetic_order": "ferromagnetic", "kind_of_order_is_decided_in_this_method": false}, "notes_on_the_results": {"notes": ["HSE06 loses the moments that r²SCAN+rVV10 has, so its result is for a state without any.", "The remaining notes are on the crystal's structure and ground state.", "The magnetic order is undecided, since no order with opposed spins was tried. DFT often gives a metal weak moments that the real one lacks, so this one's may not be real."]}, "run_times": {"this_property": ["HSE06 single point with band energies (14 atoms, 54 k-points, bands at 7 k-points, spin-polarised): 2.6 min on 16 vCPUs (Intel Xeon)."]}}